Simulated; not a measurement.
{"formula": "IrPt5Zn6", "space_group": "P2/m", "property": "Mössbauer parameters", "of": {"nucleus": "193Ir"}, "method": {"name": "r²SCAN", "program": "dft", "known_error": "These runs use's own PAW data, which differ from the ground state's."}, "notes": ["Spin–orbit coupling is left out, which can move the gradients at and beside Ir and Pt. In our tests it moved some heavy elements' by next to nothing, and Bi's in Bi₂Se₃ by over half."], "values": {"sites": {"Ir": {"isomer_shift_mm_per_s": -1.03, "quadrupole_splitting_mm_per_s": 2.97, "Vzz_1e21_V_per_m2": 19.1, "asymmetry": 0.23, "Vzz_axis": "at 51° to its shortest bond (to Zn)"}}}, "structure": {"cell": {"a": 4.455, "b": 5.745, "c": 6.677, "beta": 99.46}, "sites": [["Ir", "1a", 0, 0, 0], ["Pt", "1b", 0, 0.5, 0], ["Pt", "2m", 0.3321, 0, 0.6659], ["Pt", "2n", 0.3301, 0.5, 0.6633], ["Zn", "2j", 0.5, 0.2473, 0], ["Zn", "4o", 0.1669, 0.2472, 0.3296]], "relaxed_in": "r²SCAN", "starting_structure": "a calculated one from the Alexandria database"}, "ground_state": {"method": "r²SCAN", "program": "dft", "energy_above_hull_meV_per_atom": 15, "magnetic_order": "none"}, "notes_on_the_results": {"notes": ["The parameters are for atoms at rest. Velocities are for the γ ray of 73 keV. The splitting has the sign of eQVzz, for the ground level's tabulated quadrupole moment Q of +751 mb (Stone, IAEA, INDC(NDS)-0833, 2021).", "By Löwdin's projections in the DFT code, Ir's d orbitals hold 8.54 electrons, and dxy + dx²−y² − (dxz + dyz)/2 − dz² is −0.08, with z along the axis of Vzz. These counts move charge from anions to cations, so they compare only between sites with like neighbours, and to about 0.03 electron. A positive imbalance makes Vzz more positive, but uneven p orbitals, which aren't counted, often outweigh it.", "The isomer shift is against Ir metal, from the density at the nucleus by a straight line that is fitted to the measured shifts of 7 sites. So few sites make the known error itself unsure, and five of them are complex ions, which we calculated in salts of our own choice."]}, "run_times": {"this_property": ["r²SCAN single point with electric field gradients (12 atoms, 1,080 k-points): 29 s on 16 vCPUs (Intel Xeon).", "r²SCAN single point with electric field gradients on a coarser k-mesh as a check (12 atoms, 528 k-points): 86 s on 4 vCPUs (Intel Xeon).", "r²SCAN single point (12 atoms, 528 k-points): 30 s on 16 vCPUs (AMD EPYC).", "Together these used 21 vCPU-minutes."]}}